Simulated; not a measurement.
{"formula": "Sc8GaS4", "space_group": "I4/m", "property": "plasma frequency and Fermi velocity", "method": {"name": "r²SCAN", "program": "The DFT code and BoltzTraP2 26.3.1", "known_error": "In our tests on 28 metals, its plasma frequencies missed the measured ones by 13% in the median and were mostly too high, most of all in the magnets Fe and FeSn, at 1.7 and 2.6 times the measured."}, "notes": ["BoltzTraP2 interpolated the bands from 810 irreducible k-points. The sums over the Fermi surface are at 300 K, without spin–orbit coupling. The plasma frequency is Drude's, unscreened. All electrons are taken to have one mean free path λ, which isn't calculated. Correlations that make electrons heavier are left out."], "structure": {"cell": {"a": 12.053, "c": 3.594}, "sites": [["Sc", "8h", 0.049, 0.345, 0], ["Sc", "8h", 0.3402, 0.3781, 0], ["Ga", "2a", 0, 0, 0], ["S", "8h", 0.1553, 0.6932, 0]], "relaxed_in": "r²SCAN", "starting_structure": "a calculated one from the Alexandria database"}, "values": {"plasma_frequency_eV": 2.0, "rms_fermi_velocity_1e5_m_per_s": 2.63, "resistivity_times_mean_free_path_1e-16_ohm_m2": 35.1, "lowest_plasma_frequency_eV": 1.78, "highest_plasma_frequency_eV": 2.39, "resistivity_times_mean_free_path_along_best_axis_1e-16_ohm_m2": 28.4, "resistivity_times_mean_free_path_along_worst_axis_1e-16_ohm_m2": 39.8}, "ground_state": {"method": "r²SCAN", "program": "dft", "energy_above_hull_meV_per_atom": 110, "magnetic_order": "none"}, "notes_on_the_results": {"notes": ["The plasma frequency is 1.78 eV in the ab plane and 2.39 along c, with a root mean square of 2.00. On their own k-mesh, these sums have 0.45 states per eV and atom at the Fermi level.", "The resistivity times λ is 39.8 × 10⁻¹⁶ Ω m² in the ab plane and 28.4 along c, with a harmonic mean of 35.1."]}, "run_times": {"this_property": ["r²SCAN single point with band energies, 7 runs (13 atoms, 192 k-points): from 7 s (bands at 53 k-points) to 75 s (bands at 810 k-points) on 16 vCPUs (Intel Xeon), summing to 3.3 min.", "BoltzTraP2, band interpolation and Boltzmann transport, 4 runs (13 atoms, 8 bands): from 4 s (53 irreducible k-points) to 8 s (810 irreducible k-points) on 4 vCPUs (AMD EPYC), summing to 21 s.", "Together these used 54 vCPU-minutes."]}}